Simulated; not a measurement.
{"formula": "Ti5Co4Ir", "space_group": "P4/mmm", "property": "Mössbauer parameters", "of": {"nucleus": "193Ir"}, "method": {"name": "r²SCAN", "program": "dft", "known_error": "These runs use the DFT code's usual PAW data, as the ground state did."}, "notes": ["The hyperfine field rests on the calculated magnetic order, leaves out its orbital and dipolar parts, which can be as large, and isn't given as a value. It has hardly been tested at this nucleus, and may be several times off.", "Spin–orbit coupling is left out, which can move the gradients at and beside Ir. In our tests it moved some heavy elements' by next to nothing, and Bi's in Bi₂Se₃ by over half.", "The gradients are those of the magnetic state, whose order, uneven filling of the orbitals or slight distortion can give a site a gradient or an asymmetry that the structure's symmetry forbids.", "The remaining notes are on the crystal's structure and ground state.", "r²SCAN puts the magnetic metals Cr, Fe and Co too low in energy beside many of their compounds, so one that has been made can seem unstable, most of all where that element is among its competing phases.", "r²SCAN can give a metal moments that are too large, or that the real one lacks, and can choose the wrong order."], "caution": "The crystal's structure or ground state is in some doubt; see the notes after the results.", "structure": {"cell": {"a": 2.997, "c": 15.217}, "sites": [["Ti", "1a", 0, 0, 0], ["Ti", "2g", 0, 0, 0.196], ["Ti", "2g", 0, 0, 0.3916], ["Co", "2h", 0.5, 0.5, 0.0973], ["Co", "2h", 0.5, 0.5, 0.2954], ["Ir", "1d", 0.5, 0.5, 0.5]], "relaxed_in": "r²SCAN", "starting_structure": "a calculated one from the Alexandria database"}, "values": {"sites": {"Ir": {"isomer_shift_mm_per_s": 1.38, "quadrupole_splitting_mm_per_s": -1.81, "Vzz_1e21_V_per_m2": -11.7, "asymmetry": 0, "Vzz_axis": "along c", "contact_hyperfine_field_T": null}}}, "ground_state": {"method": "r²SCAN", "program": "dft", "energy_above_hull_meV_per_atom": 14, "magnetic_order": "antiferromagnetic", "kind_of_order_is_decided_in_this_method": false}, "notes_on_the_results": {"notes": ["The parameters are for atoms at rest. Velocities are for the γ ray of 73 keV. The splitting has the sign of eQVzz, for the ground level's tabulated quadrupole moment Q of +751 mb (Stone, IAEA, INDC(NDS)-0833, 2021).", "At Ir the calculation gives a contact hyperfine field of zero.", "By Löwdin's projections in the DFT code, Ir's d orbitals hold 7.98 electrons, and dxy + dx²−y² − (dxz + dyz)/2 − dz² is 0.00, with z along the axis of Vzz. These counts move charge from anions to cations, so they compare only between sites with like neighbours, and to about 0.03 electron. A positive imbalance makes Vzz more positive, but uneven p orbitals, which aren't counted, often outweigh it.", "The isomer shift is against Ir metal, from the density at the nucleus by a straight line that is fitted to the measured shifts of 7 sites. So few sites make the known error itself unsure, and five of them are complex ions, which we calculated in salts of our own choice.", "The remaining notes are on the crystal's structure and ground state.", "The magnetic order is undecided, since the lowest states are too close to rank with confidence."]}, "run_times": {"this_property": ["r²SCAN single point with electric field gradients (20 atoms, 900 k-points, spin-polarised): 76 s on 16 vCPUs (Intel Xeon).", "r²SCAN single point with electric field gradients on a coarser k-mesh as a check (20 atoms, 324 k-points, spin-polarised): 2.2 min on 4 vCPUs (Intel Xeon).", "r²SCAN single point (20 atoms, 338 k-points, spin-polarised): 1.8 min on 16 vCPUs (AMD EPYC).", "Together these used 57 vCPU-minutes."]}}